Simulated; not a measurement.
{"formula": "Y3NiGa10", "space_group": "Pmmm", "property": "Bader charges", "method": {"name": "r²SCAN, with Bader's analysis of the density", "program": "our DFT code", "known_error": "In our tests on over 100 crystals, our DFT code's and VASP's mean charges of an element differed by 0.01 e in the median, and by about 0.3 e at most, in perchlorates, where our DFT code's match a calculation with all the electrons."}, "notes": ["Sites are numbered by element in the order of the structure's list, and are given only where an element's atoms differ by 0.05 e or more.", "A Bader charge is not an oxidation state: in a salt it's usually smaller, and in an alloy it also counts how the atoms share the space.", "Our own script averages the atoms' charges, and gives any maximum of the density on a bond between two like atoms of a non-metal or metalloid to those atoms.", "Electrons between the atoms, as in an electride, count as an atom's unless the density has a maximum there."], "structure": {"cell": {"a": 4.138, "b": 4.181, "c": 15.108}, "sites": [["Y", "1a", 0, 0, 0], ["Y", "2r", 0, 0.5, 0.2478], ["Ni", "1g", 0, 0.5, 0.5], ["Ga", "2q", 0, 0, 0.4144], ["Ga", "2s", 0.5, 0, 0.1563], ["Ga", "2s", 0.5, 0, 0.3136], ["Ga", "2t", 0.5, 0.5, 0.0796], ["Ga", "2t", 0.5, 0.5, 0.4135]], "relaxed_in": "r²SCAN", "starting_structure": "a calculated one, made by putting other elements into a structure from the Materials Project or the Crystallography Open Database and relaxing it with the learned potential PET-OMat"}, "values": {"mean_charges_e": {"Y": 1.64, "Ni": -0.61, "Ga": -0.43}, "charges_of_unlike_sites_e": {"Ga1": 0.04, "Ga2": -0.78, "Ga3": -0.7, "Ga4": -0.76, "Ga5": 0.04}, "mean_basin_volumes_Å3": {"Y": 16.9, "Ni": 14.3, "Ga": 19.7}}, "ground_state": {"method": "r²SCAN", "program": "our DFT code", "energy_above_hull_meV_per_atom": 0, "magnetic_order": "none"}, "run_times": {"this_property": ["Our DFT code, r²SCAN single point with Bader charges (14 atoms, 360 k-points): 66 s on 16 vCPUs (Intel Xeon)."]}}